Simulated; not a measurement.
{"formula": "Sr2LaPaAs4", "space_group": "P2/m", "property": "relaxed structure and formation energy", "method": {"name": "r²SCAN+rVV10", "program": "dft", "known_error": "On compounds of Pa to Cm in our tests, with or without rVV10, it missed over 50 measured formation enthalpies by 0.07 to 0.08 eV per atom and 147 volumes by 2.2% on average. Its competing phases and elements may have used any of our builds. Put on one zero, their energies agreed within 0.13 meV per atom in nine of ten, but about one magnetic run in fifty ended in another state."}, "notes": ["A learned potential took the relaxation's first steps, and DFT finished it. No distortion of lower symmetry was looked for, except any that an order of spins or orbitals brings, so the crystal may be unstable against one.", "The values with spin–orbit coupling rest on a further run, with no atom moved. All the others leave it out. With Pa to Cm we haven't tested the coupling's effect on the formation energy against measurement, and it can differ much between functionals and between programs.", "The hull is built from a list of measured and predicted phases of these elements, in the same method. Most of those were relaxed by a learned potential and then loosely by DFT, which in a few left the potential's cell as it was.", "In our tests the cohesive energies of Th to Cm missed by up to 1 eV per atom.", "A label such as Sr1 counts that element's sites, in the structure's order.", "Our list of phases has no other structure of this formula, so none was compared.", "Few compounds of Pa have been made, so a missing competing phase is likelier than usual.", "Protactinium has no stable isotope, so this crystal is radioactive."], "caution": "Some of these results are doubtful; see the notes after them.", "values": {"formation_energy_eV_per_atom": -1.513, "energy_above_hull_meV_per_atom": 17, "cohesive_energy_eV_per_atom": 4.92, "band_gap_eV": 0.56, "gap_is_direct": false, "least_direct_gap_eV": 0.66, "density_g_per_cm3": 6.08, "volume_Å3_per_atom": 28.84, "magnetic_order": "none", "formation_energy_with_spin_orbit_eV_per_atom": -1.523, "band_gap_with_spin_orbit_eV": 0.52, "least_direct_gap_with_spin_orbit_eV": 0.58, "dimensions_of_bonding": 3, "is_polar": false, "nearest_neighbours_Å": {"Pa–As": 2.84, "La–As": 3.04, "Sr–As": 3.1}, "neighbours": {"Sr1": "6 As (4 at 3.24 and 2 at 3.28 Å) [SrAs₆ octahedron, angles 84 to 96°]", "Sr2": "6 As (2 at 3.10 and 4 at 3.12 Å) [SrAs₆ octahedron, angles 83 to 97°]", "La": "6 As at 3.04 Å [LaAs₆ octahedron, angles 83 to 97°]", "Pa": "6 As (2 at 2.84 and 4 at 2.90 Å) [PaAs₆ octahedron, angles 84 to 96°]", "As1": "1 Pa at 2.84 Å, 2 La at 3.04 Å and 3 Sr (2 at 3.12 and 1 at 3.28 Å)", "As2": "2 Pa at 2.90 Å, 1 La at 3.04 Å and 3 Sr (1 at 3.10 and 2 at 3.24 Å)"}, "lowest_mixture_of_other_formulas": [{"formula": "Sr2PaAs3", "space_group": "Fddd", "share_of_atoms": 0.75, "formation_energy_eV_per_atom": -1.427, "structure_is_from": "Alexandria"}, {"formula": "LaAs", "space_group": "Fm-3m", "share_of_atoms": 0.25, "formation_energy_eV_per_atom": -1.834, "structure_is_from": "the Materials Project"}], "energy_above_that_mixture_meV_per_atom": 17}, "structure": {"cell": {"a": 7.496, "b": 4.331, "c": 7.526, "beta": 109.23}, "sites": [["Sr", "1a", 0, 0, 0], ["Sr", "1e", 0.5, 0.5, 0], ["La", "1f", 0, 0.5, 0.5], ["Pa", "1g", 0.5, 0, 0.5], ["As", "2m", 0.2614, 0, 0.7252], ["As", "2n", 0.2749, 0.5, 0.2801]], "relaxed_in": "r²SCAN+rVV10", "before_relaxation": {"source": "a calculated one from the Alexandria database", "space_group": "P2/m", "cell": {"a": 7.543, "b": 4.361, "c": 7.573, "beta": 109.27}, "sites": [["Sr", "1a", 0, 0, 0], ["Sr", "1e", 0.5, 0.5, 0], ["La", "1f", 0, 0.5, 0.5], ["Pa", "1g", 0.5, 0, 0.5], ["As", "2m", 0.2606, 0, 0.7237], ["As", "2n", 0.2755, 0.5, 0.2817]]}}, "notes_on_the_results": {"notes": ["With a gap as narrow as this crystal's, r²SCAN+rVV10 can put the wrong valley lowest, as it does in Ge.", "Through its 6 As, Sr1 shares edges with 6 Sr, 4 La and 2 Pa, and corners with 6 Pa. Through its 6 As, Sr2 shares edges with 6 Sr, 2 La and 4 Pa, and corners with 6 La. Through its 6 As, La shares edges with 6 Sr, 2 La and 4 Pa, and corners with 6 Sr. Through its 6 As, Pa shares edges with 6 Sr, 4 La and 2 Pa, and corners with 6 Sr.", "The formation energy is relative to fcc Sr (ferromagnetic in r²SCAN+rVV10, unlike the real metal; the moments lower that metal by about 8 meV per Sr atom), double hcp La, tetragonal Pa and grey As.", "No moments survive from a start with parallel spins.", "The band gap is indirect, from the zone-boundary point k = (0.5, 0, −0.5) to Γ. The least direct gap lies at Γ. Here k is in the reciprocal axes of the conventional cell.", "Spin–orbit coupling changes the gap by at most a third, and on average narrows the direct gaps by under a third of the least one, so the bands are taken not to be inverted by it.", "At its size, the gap in r²SCAN+rVV10 is typically 20 to 40% too narrow, by our tests, and can be under half the real one."]}, "run_times": {"relaxation_and_ground_state": ["The learned potential PET-MAD, first guess at the structure, which DFT may not use (8 atoms): 8 s on 4 vCPUs (Intel Xeon).", "r²SCAN+rVV10 single point, 3 runs (8 atoms): from 9 s (54 k-points) to 18 s (168 k-points) on 4 vCPUs (Intel Xeon), summing to 41 s.", "r²SCAN+rVV10 single point (8 atoms, 256 k-points): 10 s on 16 vCPUs (AMD EPYC).", "r²SCAN+rVV10 relaxation (8 atoms, 80 k-points, 5 steps): 6 s on 16 vCPUs (AMD EPYC).", "r²SCAN+rVV10 single point with band energies (8 atoms, 96 k-points, bands at 144 k-points): 6 s on 16 vCPUs (AMD EPYC).", "r²SCAN+rVV10 single point with band energies (8 atoms, 96 k-points, bands at 20 k-points): 24 s on 4 vCPUs (Intel Xeon).", "r²SCAN+rVV10+SOC single point with band energies, 2 runs (8 atoms, 54 k-points): 6 s (bands at 12 k-points) and 8 s (with a search for the band edges over many further k-points) on 16 vCPUs (AMD EPYC).", "Together these used 14 vCPU-minutes."]}}